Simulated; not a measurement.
{"formula": "Bi1.25Fe0.75S3", "space_group": "Pnma", "property": "random alloy", "of": {"alloy": "(Bi1-xFex)2S3", "x": 0.375}, "method": {"name": "r²SCAN+rVV10 on a special quasirandom cell of 60 atoms, at 0 K and without the entropy of mixing; the gap is HSE06's without spin–orbit coupling, from that cell's highest filled level to its lowest empty one", "program": "The DFT code, and icet 4.0 for the arrangement", "known_error": "In our tests on 44 magnetic insulators of 3d metals, HSE06 missed the measured gap, mostly an edge of absorption, by 0.7 eV on average, and was usually too wide."}, "notes": ["The gap is that of one small arrangement, whose outermost levels may lie on a few atoms, so it can differ in a larger cell.", "Without a U, r²SCAN's gap in a compound with moments on an open d shell can be several times too narrow, or missing.", "HSE06 can hold up the moments of an open d shell, and open a false gap in a compound that is really a metal, or make a real gap far too wide.", "r²SCAN+rVV10 can choose the wrong magnetic order for an end member, or give one to a crystal that really has none.", "Spin–orbit coupling is left out, which may narrow the gap.", "The distances are means over each shared site's 4 or 5 nearest atoms in the structure that is given, and leave out any bond that the cell has formed since.", "Fe is spread evenly over 2 kinds of site, though real atoms may prefer one."], "caution": "Some of these results are doubtful; see the notes after them.", "values": {"band_gap_eV": 1.36, "mixing_energy_meV_per_atom": 84.1, "interaction_parameter_eV_per_shared_site": 0.897, "formation_energy_eV_per_atom": -0.364, "net_spin_moment_μB_per_atom": null, "mean_sizes_of_spin_moments_in_atomic_spheres_μB": {"Fe": 3.54, "S": 0.08}, "density_g_per_cm3": 5.35, "volume_Å3_per_atom": 24.79, "volume_above_vegards_law_percent": 12.7, "mean_lengths_of_the_given_structures_bonds_Å": {"Bi–S": 2.79, "Fe–S": 2.39}}, "structure": {"cell": {"a": 13.32, "b": 3.867, "c": 10.197}, "sites": [[{"Bi": 0.625, "Fe": 0.375}, "4c", 0.0483, 0.25, 0.1385], [{"Bi": 0.625, "Fe": 0.375}, "4c", 0.3714, 0.25, 0.9588], ["S", "4c", 0.0578, 0.25, 0.6359], ["S", "4c", 0.1842, 0.25, 0.3075], ["S", "4c", 0.3774, 0.25, 0.506]], "relaxed_in": "r²SCAN+rVV10", "starting_structure": "one between the relaxed Bi2S3 and Fe2S3, both begun in the structure of Bi2S3, which is a measured one from the Crystallography Open Database"}, "ground_state": {"method": "r²SCAN+rVV10", "program": "dft", "energy_above_hull_meV_per_atom": 129}, "notes_on_the_results": {"notes": ["Those differ slightly, which adds to the error of any difference between the runs, and can by itself fail a check.", "The cell didn't keep the structure that is given, since its atoms moved up to 1.2 Å from their sites and it was strained by 20%, so its values are those of a distorted form.", "Fe2S3 keeps this space group, but differs much from Bi2S3 in its atoms' places or its cell's shape, and the mixing energy and Vegard's law are taken from that form.", "Among measured and predicted phases the hull is of Bi2S3 (Pnma), Fe3S4 (Fd-3m) and FeS2 (Pnnm), and lies 45 meV per atom below those end members.", "The cell's spins were started in the antiferromagnetic order that was found for Fe2S3. No other start was tried, so a lower state may exist, and a real alloy's spins may be disordered. The mixing energy is taken from each end member's own lowest state, which for Bi2S3 has no moments.", "The cell's net moment of 0.25 μB per atom doesn't count as a value, since it depends on how this one arrangement shares the atoms between the two directions of spin.", "Two Fe atoms in the cell lie only 2.90 Å apart, against 3.82 for the nearest two of Bi, so its values may be those of bonded pairs.", "The structure is the supercell's average, in Bi2S3's symmetry, and the atoms lie up to 1.17 Å from its sites. A learned potential took the relaxation's first steps, and DFT finished it.", "The formation energy is relative to ferromagnetic bcc Fe, rhombohedral Bi and orthorhombic S₈.", "The FeS₂ on the hull lies 7 meV per atom below its usual form, which is in space group Pa-3 (COD 7700358)."]}, "run_times": {"this_property": ["r²SCAN+rVV10 single point, 2 runs (20 atoms): 8 s (12 k-points) and 31 s (20 k-points, spin-polarised) on 4 vCPUs.", "r²SCAN+rVV10 relaxation (20 atoms, 20 k-points, 7 steps): 17 s on 4 vCPUs (AMD EPYC 9R45).", "r²SCAN+rVV10 relaxation (20 atoms, 90 k-points, 2 steps): 17 s on 16 vCPUs (AMD EPYC).", "r²SCAN+rVV10 single point with band energies, 3 runs (20 atoms, 20 k-points): from 5 s (bands at 22 k-points) to 8 s (bands at 59 k-points) on 16 vCPUs (AMD EPYC), summing to 20 s.", "r²SCAN+rVV10 single point with band energies, 2 runs (20 atoms, 20 k-points, bands at 10 k-points): 9 to 11 s each on 4 vCPUs (AMD EPYC).", "r²SCAN+rVV10+SOC single point with band energies, 2 runs (20 atoms, 12 k-points): 13 s (bands at 16 k-points) and 18 s (with a search for the band edges over many further k-points) on 16 vCPUs (AMD EPYC).", "The learned potential PET-OMat, first guess at the structure, which DFT may not use (20 atoms): 25 s on 4 vCPUs (AMD EPYC).", "r²SCAN+rVV10 single point, 4 runs (20 atoms, 24 k-points, spin-polarised): 24 to 39 s each on 4 vCPUs (AMD EPYC), summing to 1.9 min.", "r²SCAN+rVV10 single point, 144 runs: from 6 s (20 atoms, 96 k-points, light settings) to 2.8 min (60 atoms, 36 k-points, spin-polarised) on 16 vCPUs (AMD EPYC), summing to 63 min.", "r²SCAN+rVV10 relaxation, 56 runs: from 19 s (20 atoms, 48 k-points, spin-polarised, 4 steps) to 6.9 min (40 atoms, 72 k-points, spin-polarised, 28 steps) on 16 vCPUs (AMD EPYC), summing to 88 min.", "r²SCAN+rVV10 single point, 7 runs (20 atoms, spin-polarised, light settings): from 30 s (84 k-points) to 7.7 min (96 k-points) on 16 vCPUs (AMD EPYC), summing to 35 min.", "r²SCAN+rVV10 single point with band energies, 6 runs (spin-polarised): from 25 s (20 atoms, 96 k-points, bands at 14 k-points) to 7.1 min (60 atoms, 36 k-points, bands at 67 k-points) on 16 vCPUs (AMD EPYC), summing to 19 min.", "The learned potential PET-OMat, relaxations of the shaken end members, with the choice of their supercell (60 atoms): 2.3 min on 4 vCPUs (AMD EPYC).", "icet and the learned potential PET-OMat, search for a special quasirandom structure, and its relaxation to start DFT from (60 atoms): 2.4 min on 4 vCPUs (AMD EPYC).", "r²SCAN+rVV10 relaxation, unconverged, 2 runs (60 atoms, 18 k-points, spin-polarised, 6 steps): 5.1 to 5.4 min each on 16 vCPUs (AMD EPYC).", "HSE06 single point with band energies (60 atoms, 4 k-points, bands at 3 k-points, spin-polarised): 5.6 min on 32 vCPUs (AMD EPYC).", "Together these used 61 vCPU-hours.", "Of these, the runs added for a random alloy's supercell (methods run: r²SCAN+rVV10, a learned potential, HSE06) used 61 vCPU-hours.", "A calculation may also rest on runs that weren't added for it.", "Its runs, timed or not, include those on its pure end members."]}}